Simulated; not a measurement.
{"material": "amorphous SiO₂/largely crystalline HfO₂ with an oxide layer of 75% Eu and 25% La", "family": "dipole layers between amorphous silica and largely crystalline hafnia", "design": {"dopant": "Eu", "codopant": "La", "share": 25}, "added_cations_1e14_per_cm2": {"Eu": 5.44, "La": 1.81}, "method": "Learned potentials made this structure. NEP89 quenched the two films, and PET-MAD relaxed them, and then, with every mass set to 25 u, melted the middle of the stack at 5000 K, held it at 3200 K for 4.5 ps, cooled it to 1400 K in 9 ps and then to 100 K, and relaxed it. r²SCAN in VASP at 420 eV (PAW, Γ point, dipole correction) then relaxed it for up to 12 steps, towards 0.12 eV/Å. Atoms tagged 0 stayed where the potentials put them, and those tagged 2 moved as one body. A threshold shift is the vacuum step of a blank, which is the same stack with a layer of HfO₂, less this stack's. The learned potential is poor for open 4f shells, so it melted Y in place of Eu, and only the DFT relaxation tells the two apart. There Eu is trivalent, with its 4f electrons held in the core, so their levels are left out of the gap. Our DFT code has no PAW file of Eu, Gd or Yb with 4f in the core, so VASP calculated these cells. The undoped ones are our DFT code's.", "check_against_measurements": "This method missed its check: for six elements, differences between mean shifts were 0.32 V off, where 0.25 was allowed and predicting no change gives 0.44. That supports a large change's direction, and not its size. The other quantities are unchecked. No measured shift was compared for Eu.", "limits": "There is no silicon channel, gate metal or fixed charge, and the layer was put at the interface by hand. The potentials have no explicit long-range electrostatics. PET-MAD's energies favour large dipoles more than r²SCAN's do, so it probably exaggerates differences between layers. The slab's free faces can set its gap. The melt's height is fixed by an assumed volume for each oxide, which the added thickness mostly repeats.", "note": "This is one small glass. Its step scatters from glass to glass by 0.6 to 1.2 V, depending on the layer, so only the mean of many is a prediction. A state's shares are of its weight inside VASP's PAW spheres, and another division would give other shares.", "zero_of_the_shifts": "The blank only adds HfO₂ to HfO₂, which should shift nothing, yet its vacuum step lies 0.26 ± 0.05 V from that of the stack with no layer, for an unknown cause. So the zero of these shifts is unsure by about that much, and those from the blank were mostly more negative than the measured ones.", "threshold_shift_of_all_cells_V": {"mean": -0.453, "standard_error": 0.068, "cells": 128, "mean_from_the_stack_with_no_layer": -0.188}, "r2SCAN": {"vacuum_step_hafnia_less_silica_eV": -1.053, "slab_gap_eV": 4.355, "highest_filled_state_shares": {"O": 0.95, "Si": 0.0, "Hf": 0.05, "La": 0.0, "Eu": 0.0}, "lowest_empty_state_shares": {"O": 0.2, "Si": 0.01, "Hf": 0.37, "La": 0.07, "Eu": 0.35}, "threshold_shift_V": -0.447, "largest_force_left_eV_per_angstrom": 0.267, "dopants": {"Eu": {"effective_coordination_number": 5.74, "oxygen_bond_angstrom": 2.3, "share_of_its_oxygens_on_Si": 0.33, "share_of_its_oxygens_on_Hf": 0.7}, "La": {"effective_coordination_number": 4.43, "oxygen_bond_angstrom": 2.347, "share_of_its_oxygens_on_Si": 0.62, "share_of_its_oxygens_on_Hf": 0.38}}, "Si_O_Si_bridges": 41, "oxygens_on_one_Si": 14, "O_O_bonds": 0}, "structure_from_the_learned_potentials": {"cell_angstrom": [10.5, 10.5, 29.0], "elements": "O Si O O O O Si O O O Si O O O Si O O Si O Si O Si O O O Si O Si Si O Si Si O O O O Si O O O O O Si O O O O O Si Si Si Si O O O O O O O O Si O O Si Si Si O O Si O Si O O Hf O Hf Hf Hf Hf O Hf O Hf Hf O O Hf O Hf O Hf O Hf O O Hf O O O Hf O Hf O O O O O O O O O O Hf O O O O O O O O O O O Hf Hf Hf O Hf O O Hf O O O O Hf O Hf O Hf O O O O O La Eu Eu O Eu O Eu La O O O O O Eu O O O Eu", "tags": "01010000100110100100010101110100001000111101111011010101101111101001001111221122122112121211222211111221222112212122211112221221111212111222212111111111111111111111", "positions_angstrom": [[2.121, 7.28, 5.067], [5.868, 8.884, 9.741], [10.264, 1.556, 7.802], [6.053, 9.887, 18.379], [2.691, 8.242, 7.557], [8.355, 8.876, 6.622], [4.831, 10.38, 5.951], [0.05, 10.174, 5.841], [9.474, 1.795, 17.968], [6.27, 8.581, 8.19], [0.687, 0.964, 6.578], [1.287, 2.591, 9.867], [9.583, 3.697, 9.06], [10.127, 7.461, 5.438], [8.113, 7.031, 10.999], [0.096, 8.623, 7.854], [5.405, 4.219, 6.217], [4.871, 4.857, 9.923], [1.073, 3.748, 7.407], [0.381, 2.865, 8.561], [3.674, 9.359, 5.372], [6.884, 3.324, 11.781], [3.021, 3.514, 5.544], [6.641, 4.209, 13.119], [0.8, 4.905, 5.083], [2.816, 2.537, 10.425], [6.26, 5.71, 15.176], [3.363, 1.363, 13.238], [0.868, 6.426, 5.651], [3.546, 3.876, 9.916], [1.425, 3.586, 5.832], [3.498, 0.993, 8.174], [4.831, 1.484, 5.477], [4.603, 10.494, 7.543], [6.822, 7.893, 10.642], [6.742, 6.724, 6.46], [9.913, 8.779, 6.392], [4.023, 2.496, 7.776], [3.369, 1.118, 9.775], [8.475, 3.419, 11.425], [6.625, 9.861, 13.232], [6.49, 1.809, 12.197], [6.857, 8.356, 6.704], [3.632, 4.965, 14.939], [1.157, 7.116, 12.312], [6.032, 3.848, 10.517], [8.148, 6.792, 12.596], [1.055, 6.288, 7.27], [4.641, 6.182, 15.076], [7.185, 4.43, 14.627], [1.317, 7.613, 8.16], [0.891, 0.772, 14.858], [0.813, 2.128, 5.429], [9.566, 7.711, 10.647], [2.126, 0.716, 7.321], [1.461, 7.226, 9.736], [2.884, 2.384, 12.045], [6.137, 9.443, 5.708], [6.213, 10.323, 10.515], [8.082, 5.654, 10.124], [0.397, 6.824, 10.931], [4.517, 5.984, 10.994], [4.757, 7.334, 13.929], [5.452, 5.758, 6.83], [5.973, 0.276, 12.062], [3.242, 7.932, 6.039], [4.287, 6.706, 6.224], [4.327, 8.646, 10.046], [4.372, 2.923, 6.232], [5.309, 5.519, 8.437], [9.157, 4.467, 10.39], [8.74, 4.887, 14.811], [7.982, 7.158, 20.16], [6.008, 3.122, 19.742], [2.559, 3.383, 21.912], [4.31, 4.797, 22.398], [4.505, 5.829, 18.418], [9.544, 3.086, 19.778], [4.309, 10.044, 22.411], [6.064, 5.909, 22.117], [7.839, 5.813, 18.713], [9.558, 3.379, 21.916], [0.809, 4.795, 22.398], [2.608, 3.198, 19.719], [0.816, 4.56, 20.035], [2.559, 0.657, 22.115], [9.386, 9.666, 15.989], [4.308, 8.67, 23.883], [2.884, 8.594, 16.492], [7.805, 3.422, 23.87], [2.45, 8.347, 19.851], [4.176, 9.791, 20.262], [9.56, 2.128, 23.5], [2.558, 8.631, 21.928], [4.306, 3.425, 23.868], [0.81, 10.043, 22.411], [7.747, 1.993, 19.873], [0.773, 7.174, 20.026], [7.158, 3.061, 15.501], [0.752, 5.794, 18.352], [9.48, 9.632, 18.078], [7.811, 4.795, 22.401], [0.809, 6.229, 23.928], [7.985, 9.811, 20.198], [4.31, 0.986, 23.928], [6.056, 3.385, 21.914], [6.057, 8.632, 21.928], [2.683, 1.937, 17.957], [7.815, 4.485, 20.276], [0.81, 0.985, 23.93], [0.812, 3.424, 23.868], [2.619, 9.67, 18.288], [2.56, 7.376, 23.507], [2.042, 0.521, 13.749], [7.815, 6.229, 23.931], [9.559, 0.652, 22.12], [6.061, 0.657, 22.117], [9.892, 0.356, 14.436], [0.729, 4.901, 16.35], [4.003, 2.068, 14.554], [0.771, 9.727, 20.231], [9.561, 5.907, 22.113], [9.558, 8.628, 21.926], [4.309, 6.23, 23.927], [7.744, 0.481, 18.491], [7.808, 10.042, 22.413], [6.06, 2.133, 23.498], [6.089, 4.488, 18.277], [4.309, 0.451, 18.518], [4.303, 1.987, 19.948], [7.718, 0.148, 16.325], [2.56, 2.134, 23.497], [4.125, 7.171, 19.796], [2.558, 5.909, 22.112], [9.365, 4.382, 18.191], [1.673, 7.918, 15.134], [9.593, 8.353, 19.793], [7.81, 0.984, 23.933], [9.561, 7.375, 23.507], [0.81, 8.67, 23.883], [6.061, 7.378, 23.509], [4.331, 4.532, 20.2], [7.805, 8.669, 23.884], [9.543, 6.911, 18.124], [5.924, 1.78, 17.89], [10.479, 5.236, 10.995], [0.113, 6.475, 14.436], [9.495, 3.322, 16.242], [2.587, 3.501, 16.125], [6.263, 6.919, 18.178], [5.84, 1.186, 15.683], [2.776, 4.596, 18.121], [0.851, 0.564, 18.433], [3.499, 7.714, 11.844], [4.264, 6.965, 16.483], [1.021, 10.307, 16.216], [8.871, 8.003, 15.142], [4.237, 10.214, 16.394], [0.835, 2.096, 19.95], [6.985, 7.863, 13.967], [4.362, 0.271, 12.521], [2.15, 7.26, 17.934], [0.862, 2.326, 15.361], [6.07, 8.357, 19.823]]}, "structure_after_r2SCAN": {"cell_angstrom": [10.5, 10.5, 29.0], "elements": "O Si O O O O Si O O O Si O O O Si O O Si O Si O Si O O O Si O Si Si O Si Si O O O O Si O O O O O Si O O O O O Si Si Si Si O O O O O O O O Si O O Si Si Si O O Si O Si O O Hf O Hf Hf Hf Hf O Hf O Hf Hf O O Hf O Hf O Hf O Hf O O Hf O O O Hf O Hf O O O O O O O O O O Hf O O O O O O O O O O O Hf Hf Hf O Hf O O Hf O O O O Hf O Hf O Hf O O O O O La Eu Eu O Eu O Eu La O O O O O Eu O O O Eu", "tags": "01010000100110100100010101110100001000111101111011010101101111101001001111221122122112121211222211111221222112212122211112221221111212111222212111111111111111111111", "positions_angstrom": [[2.121, 7.28, 5.067], [5.882, 8.921, 9.736], [10.264, 1.556, 7.802], [6.151, 9.912, 18.043], [2.691, 8.242, 7.557], [8.355, 8.876, 6.622], [4.831, 10.38, 5.951], [0.05, 10.174, 5.841], [9.539, 1.826, 17.77], [6.27, 8.581, 8.19], [0.687, 0.964, 6.578], [1.251, 2.624, 9.88], [9.542, 3.685, 8.973], [10.127, 7.461, 5.438], [8.151, 7.05, 10.868], [0.096, 8.623, 7.854], [5.405, 4.219, 6.217], [4.83, 4.899, 9.896], [1.073, 3.748, 7.407], [0.381, 2.865, 8.561], [3.674, 9.359, 5.372], [6.865, 3.399, 11.673], [3.021, 3.514, 5.544], [6.604, 4.355, 12.946], [0.8, 4.905, 5.083], [2.8, 2.611, 10.364], [6.244, 5.778, 15.011], [3.381, 1.402, 13.072], [0.868, 6.426, 5.651], [3.483, 3.959, 9.828], [1.425, 3.586, 5.832], [3.498, 0.993, 8.174], [4.831, 1.484, 5.477], [4.603, 10.494, 7.543], [6.854, 7.962, 10.675], [6.742, 6.724, 6.46], [9.913, 8.779, 6.392], [4.023, 2.496, 7.776], [3.346, 1.168, 9.764], [8.459, 3.476, 11.344], [6.65, 10.046, 13.223], [6.502, 1.897, 12.139], [6.857, 8.356, 6.704], [3.65, 5.057, 14.592], [1.094, 7.13, 12.21], [5.983, 3.846, 10.413], [8.315, 6.791, 12.449], [1.055, 6.288, 7.27], [4.64, 6.257, 14.862], [7.169, 4.515, 14.454], [1.317, 7.613, 8.16], [0.928, 0.736, 14.578], [0.813, 2.128, 5.429], [9.576, 7.728, 10.43], [2.126, 0.716, 7.321], [1.513, 7.23, 9.713], [2.914, 2.502, 11.971], [6.137, 9.443, 5.708], [6.282, 10.375, 10.446], [8.047, 5.684, 9.985], [0.374, 6.83, 10.821], [4.511, 6.019, 10.98], [4.794, 7.481, 13.797], [5.452, 5.758, 6.83], [6.009, 0.366, 11.969], [3.242, 7.932, 6.039], [4.287, 6.706, 6.224], [4.353, 8.705, 10.075], [4.372, 2.923, 6.232], [5.309, 5.519, 8.437], [9.122, 4.494, 10.274], [8.718, 4.973, 14.633], [8.095, 7.164, 19.871], [6.117, 3.112, 19.477], [2.664, 3.414, 21.615], [4.415, 4.828, 22.101], [4.643, 5.784, 18.146], [9.635, 3.118, 19.523], [4.414, 10.075, 22.115], [6.169, 5.94, 21.821], [7.959, 5.821, 18.437], [9.663, 3.41, 21.619], [0.914, 4.826, 22.101], [2.712, 3.248, 19.453], [0.917, 4.604, 19.785], [2.664, 0.688, 21.819], [9.472, 9.678, 15.784], [4.413, 8.701, 23.586], [2.928, 8.633, 16.204], [7.91, 3.453, 23.574], [2.515, 8.381, 19.557], [4.281, 9.829, 19.978], [9.665, 2.159, 23.203], [2.664, 8.662, 21.631], [4.411, 3.456, 23.572], [0.916, 10.074, 22.115], [7.849, 2.014, 19.647], [0.862, 7.193, 19.769], [7.142, 3.109, 15.252], [0.834, 5.826, 18.098], [9.568, 9.645, 17.83], [7.916, 4.826, 22.105], [0.914, 6.26, 23.632], [8.08, 9.834, 19.92], [4.415, 1.017, 23.632], [6.162, 3.416, 21.617], [6.162, 8.663, 21.632], [2.816, 1.998, 17.704], [7.929, 4.506, 19.999], [0.915, 1.016, 23.633], [0.917, 3.454, 23.572], [2.764, 9.712, 18.021], [2.665, 7.407, 23.21], [2.071, 0.498, 13.465], [7.92, 6.26, 23.635], [9.664, 0.683, 21.824], [6.167, 0.688, 21.821], [9.934, 0.308, 14.169], [0.77, 4.908, 16.083], [3.995, 2.093, 14.392], [0.87, 9.744, 19.958], [9.666, 5.938, 21.817], [9.663, 8.659, 21.63], [4.414, 6.261, 23.63], [7.828, 0.522, 18.249], [7.913, 10.073, 22.117], [6.165, 2.164, 23.202], [6.217, 4.46, 18.008], [4.423, 0.488, 18.255], [4.396, 2.02, 19.682], [7.885, 0.244, 16.099], [2.665, 2.164, 23.201], [4.135, 7.185, 19.404], [2.663, 5.94, 21.816], [9.485, 4.406, 17.942], [1.849, 7.952, 14.754], [9.683, 8.362, 19.524], [7.915, 1.015, 23.636], [9.666, 7.406, 23.21], [0.915, 8.701, 23.586], [6.166, 7.409, 23.212], [4.452, 4.56, 19.917], [7.91, 8.7, 23.588], [9.63, 6.934, 17.855], [6.057, 1.791, 17.683], [10.457, 5.253, 10.849], [0.156, 6.491, 14.307], [9.495, 3.284, 15.97], [2.66, 3.534, 15.84], [6.372, 6.878, 17.866], [5.952, 1.094, 15.315], [2.843, 4.685, 17.873], [0.965, 0.602, 18.162], [3.421, 7.743, 11.84], [4.248, 6.949, 16.307], [1.107, 10.261, 15.923], [8.923, 8.022, 14.99], [4.308, 10.206, 16.104], [0.95, 2.167, 19.689], [7.056, 7.928, 13.763], [4.403, 0.341, 12.365], [2.016, 7.411, 17.588], [0.907, 2.28, 15.11], [6.141, 8.35, 19.51]]}, "run_times": ["melt and quench of 2 cells with the learned potential PET-MAD, 64 runs (164 atoms): 1,841 to 7,386 s each on 4 vCPUs (AMD EPYC, Intel Xeon).", "r²SCAN relaxation in VASP, 128 runs (164 atoms): 1,684 to 7,032 s each on 16 vCPUs (AMD EPYC, Intel Xeon).", "HSE06 single point in VASP, 4 runs (164 atoms): 1,469 to 5,395 s each on 16 vCPUs (AMD EPYC, Intel Xeon)."]}